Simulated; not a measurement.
{"formula": "La5Ir2Sb", "space_group": "I4/mcm", "property": "electric field gradients and quadrupole couplings", "method": {"name": "r²SCAN", "program": "dft", "known_error": "These runs use the DFT code's usual PAW data, as the ground state did."}, "notes": ["The gradients are for atoms at rest. Vzz is the tensor's principal value of largest size. A coupling is the size of eQVzz/h, for the isotope's tabulated quadrupole moment Q (Stone, IAEA, INDC(NDS)-0833, 2021). A site's number counts its element's sites in the structure's order.", "Spin–orbit coupling is left out, which can move the gradients at and beside Ir and Sb. In our tests it moved some heavy elements' by next to nothing, and Bi's in Bi₂Se₃ by over half.", "The gradients are those of the magnetic state, whose order, uneven filling of the orbitals or slight distortion can give a site a gradient or an asymmetry that the structure's symmetry forbids. Where it makes a site's atoms differ, the largest is given. An NQR line leaves out the hyperfine field of that order, which would split it."], "caution": "Some of these results are doubtful; see the notes after them.", "structure": {"cell": {"a": 8.178, "c": 13.947}, "sites": [["La", "4c", 0, 0, 0], ["La", "16l", 0.1586, 0.6586, 0.133], ["Ir", "8h", 0.3579, 0.8579, 0], ["Sb", "4a", 0, 0, 0.25]], "relaxed_in": "r²SCAN", "starting_structure": "a calculated one from the Alexandria database"}, "values": {"sites": {"La1": {"Vzz_1e21_V_per_m2": 3.22, "asymmetry": 0.0, "isotope": "139La", "quadrupole_coupling_size_MHz": 16.1, "highest_NQR_line_MHz": 3.44}, "La2": {"Vzz_1e21_V_per_m2": 6.12, "asymmetry": 0.27, "isotope": "139La", "quadrupole_coupling_size_MHz": 30.5, "highest_NQR_line_MHz": 6.49}, "Ir": {"Vzz_1e21_V_per_m2": 5.15, "asymmetry": 0.97, "Vzz_axis": "along c", "isotope": "191Ir", "quadrupole_coupling_size_MHz": 102, "highest_NQR_line_MHz": 58.2}, "Sb": {"Vzz_1e21_V_per_m2": -1.11, "asymmetry": 0.0, "isotope": "121Sb", "quadrupole_coupling_size_MHz": 14.6, "highest_NQR_line_MHz": 4.37}}}, "ground_state": {"method": "r²SCAN", "program": "dft", "energy_above_hull_meV_per_atom": 23, "magnetic_order": "ferromagnetic", "kind_of_order_is_decided_in_this_method": false}, "notes_on_the_results": {"notes": ["By Löwdin's projections in the DFT code, Ir's d orbitals hold 8.04 electrons, and dxy + dx²−y² − (dxz + dyz)/2 − dz² is −0.03, with z along the axis of Vzz. These counts move charge from anions to cations, so they compare only between sites with like neighbours, and to about 0.03 electron. A positive imbalance makes Vzz more positive, but uneven p orbitals, which aren't counted, often outweigh it.", "The gradient at Ir is less sure than the known error says.", "At La1, La2 and Sb, a coarser mesh of k-points may change the gradient by up to a quarter, or by 0.04 × 10²¹ V/m² where it is small.", "Where the asymmetry is near 1, Vzz's sign and axis say little.", "The remaining notes are on the crystal's structure and ground state.", "DFT often gives a metal weak moments that the real one lacks, so this one's may not be real."]}, "run_times": {"this_property": ["r²SCAN single point with electric field gradients (16 atoms, 432 k-points, spin-polarised): 3.3 min on 16 vCPUs (Intel Xeon).", "r²SCAN single point with electric field gradients on a coarser k-mesh as a check (16 atoms, 200 k-points, spin-polarised): 12 min on 4 vCPUs (Intel Xeon).", "r²SCAN single point (16 atoms, 200 k-points, spin-polarised): 67 s on 16 vCPUs (AMD EPYC).", "Together these used 2.0 vCPU-hours."]}}